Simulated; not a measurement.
{"formula": "YBi2F11", "space_group": "Ibam", "property": "relaxed structure and formation energy", "method": {"name": "r²SCAN", "program": "dft", "known_error": "On oxides and halides in our tests, it missed measured formation enthalpies by 0.07 eV per atom and volumes by 1% on average. Its competing phases and elements may have used any of our builds. Put on one zero, their energies agreed within 0.13 meV per atom in nine of ten, but about one magnetic run in fifty ended in another state."}, "notes": ["A learned potential took the relaxation's first steps, and DFT finished it. No distortion of lower symmetry was looked for, except any that an order of spins or orbitals brings, so the crystal may be unstable against one.", "The values with spin–orbit coupling rest on a further run, with no atom moved. All the others leave it out. In our tests on four compounds of Pb, formation energies lay 0.12 eV per atom below measured enthalpies on average without the coupling, and 0.03 below with it.", "The hull is built from a list of measured and predicted phases of these elements, in the same method. Most of those were relaxed by a learned potential and then loosely by DFT, which in a few left the potential's cell as it was.", "In our tests the cohesive energies of 22 transition metals missed by 0.4 eV per atom on average, and a compound carries its elements' errors in proportion.", "Without spin–orbit coupling, which lowers free atoms of Tl, Pb, Bi and Po, the cohesive energy is too high.", "A label such as F1 counts that element's sites, in the structure's order.", "The formation energy is relative to hcp Y (ferromagnetic in r²SCAN, unlike the real metal; the moments lower that metal by about 40 meV per Y atom), rhombohedral Bi and F₂ molecules.", "Our list of phases has no other structure of this formula, so none was compared."], "caution": "Some of these results are doubtful; see the notes after them.", "values": {"formation_energy_eV_per_atom": -2.802, "energy_above_hull_meV_per_atom": 58, "cohesive_energy_eV_per_atom": 4.11, "band_gap_eV": 0.0, "states_at_fermi_level_per_eV_per_atom": 0.06, "unenhanced_sommerfeld_coefficient_mJ_per_K2_per_mol_of_atoms": 0.15, "density_g_per_cm3": 5.32, "volume_Å3_per_atom": 15.96, "magnetic_order": "none", "formation_energy_with_spin_orbit_eV_per_atom": -2.718, "band_gap_with_spin_orbit_eV": 0.0, "states_at_fermi_level_with_spin_orbit_per_eV_per_atom": 0.06, "dimensions_of_bonding": 3, "is_polar": false, "nearest_neighbours_Å": {"Bi–F": 2.1, "Y–F": 2.27}, "neighbours": {"Y": "8 F (4 at 2.27 and 4 at 2.29 Å) [YF₈ square antiprism]", "Bi": "7 F at 2.10 to 2.28 Å", "F1": "2 Bi at 2.19 Å (180° apart)", "F2": "2 Bi at 2.10 and 2.28 Å (159° apart)", "F3": "1 Bi at 2.14 Å and 1 Y at 2.29 Å", "F4": "1 Bi at 2.16 Å and 1 Y at 2.27 Å"}, "lowest_mixture_of_other_formulas": [{"formula": "BiF5", "space_group": "I4/m", "share_of_atoms": 0.429, "formation_energy_eV_per_atom": -1.941, "structure_is_from": "the Materials Project"}, {"formula": "BiF3", "space_group": "Pnma", "share_of_atoms": 0.286, "formation_energy_eV_per_atom": -2.612, "structure_is_from": "the Materials Project"}, {"formula": "YF3", "space_group": "Pnma", "share_of_atoms": 0.286, "formation_energy_eV_per_atom": -4.486, "structure_is_from": "the Materials Project"}], "energy_above_that_mixture_meV_per_atom": 58}, "structure": {"cell": {"a": 8.13, "b": 10.205, "c": 10.772}, "sites": [["Y", "4a", 0, 0, 0.25], ["Bi", "8j", 0.1444, 0.3187, 0], ["F", "4d", 0.5, 0, 0], ["F", "8j", 0.1326, 0.7156, 0], ["F", "16k", 0.0985, 0.1777, 0.1432], ["F", "16k", 0.2173, 0.0706, 0.365]], "relaxed_in": "r²SCAN", "before_relaxation": {"source": "a calculated one from the Alexandria database", "space_group": "Ibam", "cell": {"a": 8.231, "b": 10.321, "c": 10.948}, "sites": [["Y", "4a", 0, 0, 0.25], ["Bi", "8j", 0.1454, 0.3185, 0], ["F", "4d", 0.5, 0, 0], ["F", "8j", 0.131, 0.7139, 0], ["F", "16k", 0.0988, 0.178, 0.1438], ["F", "16k", 0.2175, 0.07, 0.3646]]}}, "notes_on_the_results": {"notes": ["The states at the Fermi level are averaged over about 0.1 eV. Its bands overlap so little that this average may be what gives it most of them, so they and the Sommerfeld coefficient are only rough.", "Through its 8 F, Y shares corners with 8 Bi. Through its 7 F, Bi shares corners with 4 Y and 3 Bi.", "No lower state came from starting with parallel spins.", "It has no gap, as the valence and conduction bands overlap, by at least 0.11 eV.", "With spin–orbit coupling it has no gap, as the valence and conduction bands overlap by at least 0.12 eV. Without it there is none, as they overlap by at least 0.11 eV. The two overlaps come from different k-points, so a change in them needn't all be the coupling's.", "Its bands, in r²SCAN, touch or overlap only slightly, and that functional can close a real gap."]}, "run_times": {"relaxation_and_ground_state": ["The learned potential PET-MAD, first guess at the structure, which DFT may not use (28 atoms): 18 s on 4 vCPUs (AMD EPYC).", "r²SCAN single point, 2 runs (28 atoms): 16 s (45 k-points, light settings) and 25 s (3×3×3 k-mesh, spin-polarised) on 4 vCPUs (AMD EPYC).", "r²SCAN single point, 3 runs (28 atoms): from 8 s (45 k-points, spin-polarised, light settings) to 14 s (6×6×6 k-mesh) on 16 vCPUs (AMD EPYC), summing to 32 s.", "r²SCAN relaxation (28 atoms, 96 k-points, 6 steps): 22 s on 16 vCPUs (AMD EPYC).", "r²SCAN single point with band energies, 3 runs (28 atoms, 96 k-points): from 11 s (bands at 11 k-points) to 29 s (bands at 107 k-points) on 16 vCPUs (AMD EPYC), summing to 51 s.", "r²SCAN single point with density of states (28 atoms, 45 k-points, 360-point k-mesh for the density of states): 17 s on 16 vCPUs (AMD EPYC).", "r²SCAN+SOC single point with density of states (28 atoms, 45 k-points, 360-point k-mesh for the density of states): 61 s on 16 vCPUs (AMD EPYC).", "r²SCAN+SOC single point with band energies (28 atoms, 45 k-points, bands at 12 k-points): 22 s on 16 vCPUs (AMD EPYC).", "Together these used 59 vCPU-minutes."]}}